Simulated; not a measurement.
{"formula": "PtC10N2H8Cl2F2", "space_group": "P-1", "property": "effective masses", "method": {"name": "r²SCAN+rVV10 without spin–orbit coupling or phonons, as the bare bands' conductivity masses, averaged over each edge's carriers at 300 K", "program": "The DFT code and BoltzTraP2 26.3.1"}, "notes": ["A carrier's mass is the harmonic mean over directions.", "The distance to the next band is the least at one k-point, among the states within 0.1 eV of the edge.", "A density-of-states mass gives the effective density of states at 300 K, and can lie under the conductivity mass where a band isn't parabolic.", "Spin–orbit coupling on its heavy atoms can change the masses markedly.", "Values are capped at 50 mₑ. A heavier mass is only rough, and the interpolation's noise can make it far too light.", "Coordinates of k are in the reciprocal axes of the conventional cell.", "The remaining notes are on the crystal's structure and ground state.", "In a crystal of molecules, the gap in r²SCAN+rVV10 was typically 35 to 45% narrower than by G₀W₀ in our tests.", "With spin–orbit coupling a gap in r²SCAN+rVV10 is usually too narrow, so it needn't be nearer the real one than the gap without."], "structure": {"cell": {"a": 6.728, "b": 7.017, "c": 7.482, "alpha": 64.28, "beta": 63.52, "gamma": 80.8}, "sites": [["N", "2i", 0.1532, 0.2441, 0.7114], ["H", "2i", 0.0043, 0.4656, 0.8398], ["H", "2i", 0.1833, 0.7739, 0.4868], ["H", "2i", 0.3134, 0.0448, 0.5545], ["H", "2i", 0.4565, 0.7116, 0.1545], ["Pt", "1a", 0, 0, 0], ["C", "2i", 0.1183, 0.4446, 0.6931], ["C", "2i", 0.2219, 0.6152, 0.4957], ["C", "2i", 0.2933, 0.2076, 0.5349], ["C", "2i", 0.3698, 0.5823, 0.3113], ["C", "2i", 0.4047, 0.3742, 0.3371], ["Cl", "2i", 0.1342, 0.1307, 0.1613], ["F", "2i", 0.4482, 0.672, 0.8299]], "relaxed_in": "r²SCAN+rVV10", "starting_structure": "a measured one from the Crystallography Open Database"}, "values": {"electron_mass_mₑ": 3.1, "electron_masses_by_direction_mₑ": {"at 18° from [01−1]": 1.7, "at 11° from [111]": 3.9, "at 18° from the normal to the bc plane": 7.5}, "electron_density_of_states_mass_mₑ": 4.4, "effective_density_of_conduction_states_at_300_K_per_cm3": 2.3e+20, "conduction_bottom_at": "near k = (0.55, −0.39, 0.15)", "distance_to_the_next_conduction_band_eV": 0.29, "hole_mass_mₑ": "over 50", "hole_masses_by_direction_mₑ": {"at 19° from [110]": 35, "at 18° from [1−1−1]": 47, "at 16° from the normal to the ab plane": "over 50"}, "hole_density_of_states_mass_mₑ": 17, "effective_density_of_valence_states_at_300_K_per_cm3": 1.7e+21, "valence_top_at": "zone-boundary point k = (0.5, 0.5, 0.5)", "distance_to_the_next_valence_band_eV": 0.28}, "ground_state": {"method": "r²SCAN+rVV10", "program": "dft", "energy_above_hull_meV_per_atom": 280, "magnetic_order": "none"}, "notes_on_the_results": {"notes": ["Holes, whose edge lies at the zone-boundary point k = (0.5, 0.5, 0.5): 35.0 mₑ at 19° from [110], 46.7 at 18° from [1−1−1] and 140 at 16° from the normal to the ab plane, with a harmonic mean of 53. Their density-of-states mass, with all bands and valleys, is 16.5 mₑ. At the edge's own wavevector, the next band lies 0.45 eV lower. Among the states within 0.1 eV of the edge, that vertical distance falls to about 0.28 eV."], "on_the_method": {"known_error": "We have no test on crystals of molecules or on bands as narrow as its electrons' and holes', whose masses depend strongly on the functional, and whose real carriers often hop as small polarons."}}, "run_times": {"this_property": ["r²SCAN+rVV10 single point with band energies, 6 runs (25 atoms, 36 k-points): from 6 s (bands at 1 k-point) to 21 s (bands at 290 k-points) on 16 vCPUs, summing to 81 s.", "BoltzTraP2, band interpolation and Boltzmann transport (25 atoms, 4 bands, 573 irreducible k-points): 6 s on 4 vCPUs (Intel Xeon).", "Together these used 22 vCPU-minutes."]}}